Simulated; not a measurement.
{"formula": "WFe2Ir", "space_group": "P4/mmm", "property": "plasma frequency and Fermi velocity", "method": {"name": "r²SCAN", "program": "The DFT code and BoltzTraP2 26.3.1", "known_error": "In our tests on 28 metals, its plasma frequencies missed the measured ones by 13% in the median and were mostly too high, most of all in the magnets Fe and FeSn, at 1.7 and 2.6 times the measured."}, "notes": ["BoltzTraP2 interpolated the bands from 595 irreducible k-points. The sums over the Fermi surface are at 300 K, without spin–orbit coupling. The plasma frequency is Drude's, unscreened. All electrons are taken to have one mean free path λ, which isn't calculated. Correlations that make electrons heavier are left out.", "These are the figures of the magnetic order that is given, and can change much with that order.", "The remaining notes are on the crystal's structure and ground state.", "r²SCAN puts the magnetic metals Cr, Fe and Co too low in energy beside many of their compounds, so one that has been made can seem unstable, most of all where that element is among its competing phases.", "r²SCAN can give a metal moments that are too large, or that the real one lacks, and can choose the wrong order."], "structure": {"cell": {"a": 3.846, "c": 3.558}, "sites": [["W", "1a", 0, 0, 0], ["Fe", "2e", 0, 0.5, 0.5], ["Ir", "1c", 0.5, 0.5, 0]], "relaxed_in": "r²SCAN", "starting_structure": "a calculated one from the Alexandria database"}, "values": {"plasma_frequency_eV": 5.35, "rms_fermi_velocity_1e5_m_per_s": 5.08, "resistivity_times_mean_free_path_1e-16_ohm_m2": 9.63, "lowest_plasma_frequency_eV": 5.16, "highest_plasma_frequency_eV": 5.72, "resistivity_times_mean_free_path_along_best_axis_1e-16_ohm_m2": 8.05, "resistivity_times_mean_free_path_along_worst_axis_1e-16_ohm_m2": 10.7}, "ground_state": {"method": "r²SCAN", "program": "dft", "energy_above_hull_meV_per_atom": 144, "magnetic_order": "antiferromagnetic"}, "notes_on_the_results": {"notes": ["The plasma frequency is 5.16 eV in the ab plane and 5.72 along c, with a root mean square of 5.35. On their own k-mesh, these sums have 0.56 states per eV and atom at the Fermi level.", "The resistivity times λ is 10.7 × 10⁻¹⁶ Ω m² in the ab plane and 8.05 along c, with a harmonic mean of 9.63."]}, "run_times": {"this_property": ["r²SCAN single point with band energies, 3 runs (4 atoms, 3,888 k-points, spin-polarised): from 15 s (bands at 245 k-points) to 20 s (bands at 320 k-points) on 16 vCPUs (AMD EPYC), summing to 55 s.", "BoltzTraP2, band interpolation and Boltzmann transport, 2 runs (4 atoms, 12 bands): 16 s (595 irreducible k-points) and 17 s (245 irreducible k-points) on 4 vCPUs (Intel Xeon).", "Together these used 17 vCPU-minutes."]}}